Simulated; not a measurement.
{"formula": "Ti4InN", "space_group": "Cmcm", "property": "surface energy and work function", "of": {"face": "(0 1 0)", "termination": "half a plane of Ti, with TiInN at 1.49 Å beneath it as cut"}, "method": {"name": "r²SCAN on a slab", "program": "dft", "known_error": "In our r²SCAN tests on four faces of Fe and Ni, work functions were 0.25 to 1.0 eV too low, and Fe's mean surface energy matched measurement; other magnets' are untested."}, "notes": ["The slab was started in the crystal's magnetic order, and no other was tried at the face.", "The surface stress is rough: in our test on one face of a metal, it went from 0.8 to 1.9 N/m with the mesh and the thickness.", "The moments are sizes, for each element's outermost atoms, however deep those lie. Each is within a sphere whose radius is about 0.4 of its atom's shortest bond, so a change in that bond at the face changes the value by that alone.", "The cut leaves half of one plane on each side, and a face that ends in a whole plane can have very different values.", "The cut breaks 31.1 Ti–Ti (2.86 to 3.04 Å), 23.3 Ti–In (3.03 to 3.06 Å) and 7.8 Ti–N (2.04 Å) bonds per nm², for the two new faces together.", "The slab is bare and stoichiometric. A learned potential (PET-OMat) chose its cut and starting positions, from which r²SCAN relaxed it. A reconstruction may have been missed, and no other thickness was tried."], "caution": "The crystal's structure or ground state is in some doubt; see the notes after the results.", "values": {"surface_energy_J_per_m2": 2.11, "work_function_eV": 3.17, "tensile_surface_stress_averaged_over_directions_N_per_m": 1.0, "outer_atoms_move_out_from_slab_middle_A": {"Ti": -0.18}, "moment_within_spheres_of_topmost_atoms_μB": {"Ti": 0.69}, "their_moment_within_spheres_in_the_crystal_μB": {"Ti": 0.39}}, "structure": {"cell": {"a": 4.417, "b": 14.23, "c": 5.828}, "sites": [["Ti", "4a", 0, 0, 0], ["Ti", "4c", 0, 0.395, 0.25], ["Ti", "8f", 0, 0.2013, 0.5042], ["In", "4c", 0, 0.608, 0.25], ["N", "4c", 0, 0.8997, 0.25]], "relaxed_in": "r²SCAN", "starting_structure": "a calculated one from the Alexandria database", "slab": {"atoms": 24, "thickness_A": 14.2, "surface_cell": {"a": 4.42, "b": 5.83, "gamma": 90.0}}}, "ground_state": {"method": "r²SCAN", "program": "dft", "energy_above_hull_meV_per_atom": 66, "magnetic_order": "ferrimagnetic", "kind_of_order_is_decided_in_this_method": false}, "notes_on_the_results": {"notes": ["Another cut of this face gives 2.02 J/m².", "The remaining notes are on the crystal's structure and ground state.", "DFT often gives a metal weak moments that the real one lacks, so this one's may not be real."]}, "run_times": {"this_property": ["The learned potential PET-OMat, first guess at the structure, which DFT may not use (12 atoms): 8 s on 4 vCPUs (AMD EPYC).", "The learned potential PET-OMat, screening and relaxations of candidate slabs, 4 runs: from 47 s (at most 127 atoms, 1 face) to 3.4 min (at most 96 atoms, 13 faces) on 16 vCPUs, summing to 7.4 min.", "r²SCAN relaxation in a fixed cell (60 atoms, 21 k-points, spin-polarised, cell with vacuum, 5 steps): 8 s on one H100 GPU.", "r²SCAN single point, 3 runs (spin-polarised): from 71 s (12 atoms, 1,170 k-points) to 2.7 min (60 atoms, 40 k-points, cell with vacuum) on 16 vCPUs, summing to 5.8 min.", "r²SCAN relaxation in a fixed cell, 4 runs (spin-polarised, cell with vacuum): from 64 s (24 atoms, 63 k-points, 6 steps) to 22 min (72 atoms, 20 k-points, 10 steps) on 16 vCPUs (AMD EPYC), summing to 33 min.", "r²SCAN single point, 6 runs (spin-polarised): from 56 s (24 atoms, 130 k-points, cell with vacuum) to 24 min (72 atoms, 42 k-points, cell with vacuum) on 16 vCPUs (AMD EPYC), summing to 36 min.", "Together these used 22 vCPU-hours and 8 s of an H100.", "These runs were for 5 cuts of its faces together."]}}